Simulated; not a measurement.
{"material": "amorphous Ge₃₆Se₃₇Te₂₇", "family": "selector and phase-change alloys", "design": {"base": "Ge", "second": "Te", "second_percent": 27, "third": "Se", "third_percent": 37, "fourth": null, "fourth_percent": 0}, "nominal_atomic_percent": {"Ge": 36.0, "Se": 37.0, "Te": 27.0}, "method": "One cell of this glass, which learned potentials quenched from the melt and DFT then relaxed. One cell's values scatter about the glass's. The melts were cooled under a load, which was chosen to bring six trial glasses near their measured densities. So fast a quench leaves more disorder than a real glass has, and the composition may really crystallise or unmix. VASP then calculated the cells in r²SCAN+rVV10 at one k-point, without spin. A cell counts as relaxed if no force is over 0.15 eV/Å. A learned potential proposes how the ions follow a strain or a field, and directions in which it slides are pinned. That can leave one cell's modulus a fifth too high. The moduli are Voigt's averages, an upper bound. Neighbours are counted within 0.4 Å of the sum of their covalent radii but not across four-membered rings, and their means are over the atoms. The mean bond length averages each kind of bond's median. The formation energy is from the elements' crystals and molecules, whose runs had their own cutoff and k-meshes, with no correction. The electrons' responses are plain r²SCAN's. The spectrum is of independent electrons on a finer mesh, with the empty bands raised by HSE06's shift. Tauc's line is fitted where α is 100,000 to 400,000 per cm. The index is at 1550 nm, from that spectrum alone. The index leaves out the defects' absorption, below the Tauc gap or under 0.25 eV in r²SCAN. A nearly gapless cell's index can be a fifth from the others'.", "check_against_measurements": {"summary": "Against measurements on chalcogenide films and glasses, this method's mean error, and its root-mean-square error in a change, were: density 3% low and 4% (32 cases, and 1 with no value); Young's modulus 14% low and 20% (32 cases); index 7% high and 11% (18 cases); dielectric constant κ 4% high and 24% (8 cases, and 2 with no value); Tauc gap 22% low and 29% (27 cases). Over amorphous materials of all sorts, they were 1% high and 2% for 50 bond lengths, and 1% high and 13% for 53 coordination numbers. Between like materials the Tauc gap did no better than predicting no change. There were too few cases to judge dielectric constant κ. No formation energy or thermal conductivity was compared.", "properties": {"density": {"bar": "met", "least_change_taken_as_resolved": "10%"}, "Young's modulus": {"bar": "missed, with an error in a change of 20%, against a bar of 13% and 44% for predicting no change", "least_change_taken_as_resolved": "22%"}, "refractive index": {"bar": "missed, with an error in a change of 11%, against a bar of 3.5% and 22% for predicting no change", "least_change_taken_as_resolved": "13%"}, "mean bond length": {"bar": "missed, with an error in a change of 2.7% among films, against a bar of 2% and 22% for predicting no change", "least_change_taken_as_resolved": "4%"}, "mean coordination number": {"bar": "missed, with an error in a change of 13% (15% among films), against a bar of 10% and 69% for predicting no change", "least_change_taken_as_resolved": "17%"}}, "failed": {"Tauc gap, between like materials": "an error in a change of 29%, against a bar of 9% and 24% for predicting no change"}}, "atoms_in_the_cell": {"Ge": 36, "Se": 37, "Te": 27}, "density_g_per_cm3": 4.758, "youngs_modulus_gpa": 19.568, "mean_coordination": 2.76, "mean_bond_length_angstrom": 2.489, "formation_energy_ev_per_atom": -0.099, "static_dielectric_constant": 14.55, "refractive_index": 3.093, "tauc_gap_ev": 1.07, "bulk_modulus_gpa": 14.402, "shear_modulus_gpa": 7.682, "electronic_dielectric_constant": 8.855, "hse06_gap_between_levels_at_gamma_ev": 1.003, "failures": [], "structure_from_the_learned_potential": {"cubic_cell_side_angstrom": 14.564, "positions_angstrom": {"Ge": [[2.026, 8.102, 9.882], [7.04, 10.989, 1.565], [9.071, 12.295, 2.072], [13.845, 1.966, 11.884], [7.033, 4.806, 10.204], [6.058, 7.959, 11.566], [2.431, 11.148, 12.009], [1.026, 3.768, 0.319], [6.481, 10.963, 5.057], [12.44, 12.234, 3.085], [5.947, 1.322, 3.25], [1.779, 14.031, 3.876], [4.067, 0.438, 6.777], [6.453, 5.194, 4.734], [2.771, 9.266, 6.537], [0.353, 5.07, 2.388], [6.404, 1.142, 9.183], [2.828, 7.533, 13.556], [11.167, 7.03, 11.039], [10.257, 2.091, 10.628], [13.396, 2.241, 7.893], [9.337, 13.453, 4.272], [4.617, 13.193, 14.016], [10.69, 0.846, 1.758], [9.207, 9.908, 10.74], [3.025, 0.719, 1.039], [9.47, 5.882, 12.638], [1.196, 2.772, 5.313], [12.474, 4.582, 5.607], [5.781, 1.924, 5.755], [9.116, 13.033, 10.32], [0.517, 0.22, 7.708], [13.848, 13.348, 11.162], [7.962, 8.112, 3.407], [0.284, 9.786, 4.854], [4.094, 5.202, 1.682]], "Se": [[3.225, 9.888, 13.837], [2.447, 8.989, 4.224], [2.518, 7.196, 7.725], [3.183, 6.581, 11.351], [14.54, 4.259, 7.057], [3.06, 10.249, 9.905], [4.984, 13.893, 8.678], [8.595, 9.861, 4.86], [6.479, 11.722, 13.927], [10.301, 11.714, 11.898], [3.24, 13.135, 5.64], [7.846, 8.79, 1.142], [5.808, 7.382, 4.141], [8.369, 8.599, 12.466], [0.123, 11.527, 12.474], [12.8, 14.322, 2.0], [9.207, 4.169, 9.553], [0.873, 10.655, 6.993], [12.602, 3.131, 10.044], [0.825, 1.39, 0.4], [14.5, 0.562, 5.22], [9.546, 1.217, 3.828], [7.691, 1.752, 7.264], [11.509, 2.426, 6.487], [3.725, 13.114, 11.828], [13.547, 3.494, 3.503], [5.199, 10.95, 3.046], [0.867, 0.5, 10.737], [4.575, 7.317, 0.668], [10.525, 8.558, 9.316], [3.394, 1.634, 3.216], [2.393, 1.936, 7.626], [4.978, 0.974, 14.268], [13.188, 6.241, 9.936], [2.901, 12.905, 1.075], [3.345, 4.003, 14.363], [0.132, 11.471, 3.142]], "Te": [[7.287, 13.309, 5.842], [5.154, 10.118, 7.146], [7.688, 0.416, 11.332], [8.835, 5.061, 5.704], [7.495, 11.25, 9.37], [10.871, 6.666, 0.207], [14.035, 8.66, 9.992], [13.023, 7.976, 4.881], [0.264, 7.297, 13.756], [4.799, 4.271, 6.426], [6.398, 3.96, 2.366], [14.386, 4.552, 12.75], [12.121, 0.061, 12.591], [11.511, 3.131, 0.784], [9.772, 6.256, 3.401], [6.748, 5.492, 12.754], [5.033, 3.115, 10.111], [8.957, 14.153, 0.286], [11.856, 8.615, 13.076], [13.882, 7.489, 2.155], [9.7, 3.151, 13.213], [11.451, 12.531, 5.454], [12.788, 12.322, 8.959], [6.581, 7.035, 9.044], [10.984, 10.617, 1.679], [10.763, 14.129, 8.588], [2.537, 5.306, 3.762]]}}, "structure_relaxed_by_dft": {"cubic_cell_side_angstrom": 14.635, "positions_angstrom": {"Ge": [[2.091, 8.076, 9.884], [7.071, 11.047, 1.572], [9.062, 12.386, 2.126], [13.897, 1.906, 11.897], [7.148, 4.827, 10.158], [5.982, 7.971, 11.485], [2.447, 11.136, 12.072], [1.048, 3.715, 0.297], [6.484, 10.966, 5.061], [12.434, 12.37, 3.194], [5.979, 1.239, 3.27], [1.847, 14.12, 3.939], [4.055, 0.452, 6.857], [6.48, 5.163, 4.614], [2.766, 9.296, 6.526], [0.443, 5.077, 2.347], [6.409, 1.212, 9.238], [2.86, 7.526, 13.575], [11.283, 7.242, 11.145], [10.257, 2.087, 10.941], [13.492, 2.242, 7.936], [9.309, 13.554, 4.325], [4.605, 13.204, 14.124], [10.649, 0.876, 1.819], [9.254, 10.058, 10.807], [3.049, 0.696, 1.086], [9.426, 6.399, 12.736], [1.319, 2.873, 5.412], [12.599, 4.589, 5.62], [5.786, 1.894, 5.789], [9.091, 13.189, 10.438], [0.488, 0.187, 7.764], [13.926, 13.372, 11.237], [8.019, 8.145, 3.387], [0.226, 9.828, 4.874], [4.196, 5.144, 1.499]], "Se": [[3.169, 9.88, 13.936], [2.386, 9.019, 4.218], [2.593, 7.203, 7.723], [3.234, 6.55, 11.375], [0.0, 4.29, 7.147], [3.098, 10.239, 9.966], [4.977, 14.025, 8.791], [8.603, 9.872, 4.908], [6.462, 11.726, 13.998], [10.235, 11.85, 12.053], [3.282, 13.2, 5.708], [7.958, 8.873, 1.136], [5.841, 7.367, 4.003], [8.302, 8.728, 12.504], [0.151, 11.554, 12.557], [12.773, 14.488, 2.15], [9.295, 4.065, 9.622], [0.877, 10.677, 7.026], [12.654, 3.077, 10.104], [0.851, 1.322, 0.466], [0.06, 0.655, 5.24], [9.448, 1.271, 3.874], [7.704, 1.767, 7.294], [11.616, 2.46, 6.504], [3.775, 13.093, 11.908], [13.767, 3.517, 3.543], [5.216, 10.937, 3.044], [0.878, 0.465, 10.791], [4.697, 7.268, 0.491], [10.639, 8.74, 9.414], [3.417, 1.618, 3.263], [2.373, 1.909, 7.75], [4.985, 0.92, 14.343], [13.176, 6.279, 9.998], [2.92, 12.942, 1.16], [3.338, 3.972, 14.282], [0.047, 11.573, 3.22]], "Te": [[7.226, 13.331, 5.854], [5.172, 10.06, 7.133], [7.659, 0.523, 11.436], [8.861, 5.007, 5.587], [7.517, 11.366, 9.43], [11.023, 6.867, 0.166], [14.181, 8.638, 9.998], [13.136, 7.91, 4.908], [0.35, 7.19, 13.864], [4.862, 4.286, 6.391], [6.477, 3.891, 2.255], [14.424, 4.386, 12.778], [12.259, 14.631, 12.774], [11.572, 3.047, 0.692], [9.779, 6.232, 3.297], [6.847, 5.557, 12.702], [5.054, 3.228, 10.093], [8.966, 14.235, 0.318], [11.937, 8.881, 13.15], [13.982, 7.484, 2.163], [9.622, 3.384, 13.402], [11.441, 12.705, 5.552], [12.743, 12.358, 9.093], [6.712, 7.067, 8.995], [11.02, 10.733, 1.779], [10.821, 14.272, 8.755], [2.709, 5.343, 3.584]]}}, "run_times": ["melt and quench on a learned NEP in LAMMPS, and an anneal on PET-MAD-S 1.6, 6 runs (100 atoms): 801 to 871 s each on 4 vCPUs (Intel Xeon).", "r²SCAN+rVV10 relaxation in VASP, 6 runs (100 atoms): 553 to 2,285 s each on 16 vCPUs (AMD EPYC).", "r²SCAN response to a field in VASP, 4 runs (100 atoms): 2,382 to 6,538 s each on 16 vCPUs (AMD EPYC).", "r²SCAN+rVV10 force constants in VASP, 3 runs (100 atoms): 502 to 999 s each on 16 vCPUs (AMD EPYC).", "r²SCAN+rVV10 elastic constants in VASP, 6 runs (100 atoms): 708 to 1,250 s each on 16 vCPUs (AMD EPYC, Intel Xeon).", "HSE06 levels in VASP, 4 runs (100 atoms): 197 to 278 s each on 16 vCPUs (AMD EPYC).", "r²SCAN optical spectrum in VASP, 4 runs (100 atoms): 682 to 723 s each on 16 vCPUs (AMD EPYC)."]}